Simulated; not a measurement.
{"material": "amorphous In₆₈Ga₃₂ oxide", "family": "amorphous oxide semiconductors", "design": {"base": "In", "second": "Ga", "second_percent": 32, "third": null, "third_percent": 0, "fourth": null, "fourth_percent": 0}, "nominal_atomic_percent": {"Ga": 12.8, "In": 27.2, "O": 60.0}, "method": "One cell of this glass, which learned potentials quenched from the melt and DFT then relaxed. One cell's values scatter about the glass's. Springs kept the hot anions from pairing. So fast a quench leaves more disorder than a real glass has, and the composition may really crystallise or unmix. VASP then calculated the cells in r²SCAN+rVV10 at one k-point, without spin. A cell counts as relaxed if no force is over 0.15 eV/Å. A learned potential proposes how the ions follow a strain or a field, and directions in which it slides are pinned. That can leave one cell's modulus a fifth too high. The moduli are Voigt's averages, an upper bound. Neighbours are counted within 1.32 times the cation's usual distance to its three nearest anions, and their means are over the cations. The mean bond length averages each kind of bond's median. The formation energy is from the elements' crystals and molecules, whose runs had their own cutoff and k-meshes, with no correction. The electrons' responses are plain r²SCAN's. The spectrum is of independent electrons on a finer mesh, with the empty bands raised by HSE06's shift. Tauc's line is fitted where α is 30,000 to 200,000 per cm, and no gap is given where it ends well below the cells' lowest transitions. The index is at 633 nm, from ε∞ in a finite field, with that spectrum's dispersion.", "check_against_measurements": {"summary": "Against measurements on dense films and bulk glasses of oxides and oxynitrides, this method's mean error, and its root-mean-square error in a change, were: density 1% low and 5% (45 cases); Young's modulus 18% low and 21% (29 cases); index 1% high and 3% (34 cases); dielectric constant κ 3% low and 37% (76 cases); Tauc gap 13% low and 23% (31 cases, and 1 with no value). Over amorphous materials of all sorts, they were 1% high and 2% for 50 bond lengths, and 1% high and 13% for 53 coordination numbers. No formation energy or thermal conductivity was compared.", "properties": {"density": {"bar": "met", "least_change_taken_as_resolved": "12%"}, "Young's modulus": {"bar": "missed, with an error in a change of 21% (23% among films), against a bar of 11% and 64% for predicting no change", "least_change_taken_as_resolved": "26%"}, "refractive index": {"bar": "missed, with an error in a change of 4.1% among films, against a bar of 3.5% and 19% for predicting no change", "least_change_taken_as_resolved": "7%"}, "dielectric constant κ": {"bar": "missed, with an error in a change of 37% (45% among films), against a bar of 15% and 90% for predicting no change", "least_change_taken_as_resolved": "57%"}, "mean bond length": {"bar": "missed, with an error in a change of 2.7% among films, against a bar of 2% and 22% for predicting no change", "least_change_taken_as_resolved": "4%"}, "mean coordination number": {"bar": "missed, with an error in a change of 13% (15% among films), against a bar of 10% and 69% for predicting no change", "least_change_taken_as_resolved": "17%"}}}, "atoms_in_the_cell": {"Ga": 13, "In": 27, "O": 60}, "density_g_per_cm3": 6.41, "youngs_modulus_gpa": 111.279, "mean_coordination": 5.3, "mean_bond_length_angstrom": 2.088, "formation_energy_ev_per_atom": -1.835, "static_dielectric_constant": 14.361, "bulk_modulus_gpa": 98.31, "shear_modulus_gpa": 42.429, "hse06_gap_between_levels_at_gamma_ev": 2.297, "failures": [], "structure_from_the_learned_potential": {"cubic_cell_side_angstrom": 10.908, "positions_angstrom": {"Ga": [[5.096, 5.486, 5.81], [3.014, 3.356, 3.757], [9.978, 0.667, 5.672], [8.359, 3.073, 1.854], [8.312, 5.459, 4.492], [4.29, 10.129, 6.429], [3.475, 7.112, 8.068], [8.762, 8.281, 9.836], [7.257, 3.28, 9.85], [5.834, 3.35, 4.065], [1.894, 4.246, 1.465], [1.827, 4.532, 8.436], [10.518, 5.941, 2.779]], "In": [[0.042, 3.404, 5.082], [7.004, 0.532, 4.392], [1.457, 9.59, 4.191], [8.899, 8.87, 2.79], [8.105, 6.174, 1.073], [9.313, 8.274, 6.005], [2.921, 10.044, 1.23], [4.913, 2.528, 0.826], [9.713, 5.711, 7.867], [4.748, 10.463, 9.331], [7.971, 0.31, 0.647], [6.574, 7.675, 7.627], [0.611, 7.216, 0.005], [2.108, 1.464, 6.813], [7.6, 10.907, 8.183], [5.991, 8.472, 4.077], [10.242, 2.446, 8.69], [0.357, 1.068, 2.428], [5.735, 8.256, 0.777], [4.373, 5.41, 10.265], [1.485, 6.296, 5.642], [2.251, 1.944, 10.062], [7.648, 3.112, 6.656], [10.838, 10.573, 10.172], [4.938, 2.763, 7.535], [1.218, 9.349, 7.546], [3.236, 7.021, 2.481]], "O": [[5.834, 9.691, 7.592], [8.255, 0.861, 6.27], [9.796, 6.699, 9.718], [10.692, 9.934, 6.009], [2.936, 3.064, 8.146], [2.962, 5.018, 2.782], [7.144, 7.625, 2.368], [4.531, 8.699, 2.548], [9.078, 4.234, 5.678], [8.955, 4.788, 2.752], [2.445, 6.056, 9.356], [9.249, 0.801, 9.377], [0.552, 4.777, 7.131], [1.266, 0.563, 0.499], [10.834, 1.961, 6.766], [8.049, 4.276, 0.366], [5.467, 7.319, 5.793], [4.552, 2.644, 2.84], [6.806, 2.008, 8.398], [8.684, 3.848, 8.519], [4.09, 9.094, 10.692], [5.103, 6.815, 8.818], [2.013, 2.688, 5.177], [9.518, 1.712, 1.315], [0.58, 5.18, 4.162], [3.945, 0.934, 10.778], [6.527, 5.123, 4.385], [0.794, 3.468, 9.663], [7.331, 2.481, 3.294], [3.122, 3.695, 0.194], [6.003, 4.504, 7.141], [3.229, 5.875, 6.728], [4.281, 4.05, 4.999], [2.399, 10.439, 5.931], [9.273, 9.524, 0.222], [6.063, 2.174, 5.576], [1.299, 0.55, 8.611], [4.778, 6.379, 1.057], [9.857, 7.288, 1.613], [6.931, 2.108, 0.482], [3.278, 8.874, 7.716], [8.184, 6.608, 6.786], [0.686, 8.804, 9.488], [5.434, 3.703, 9.88], [7.399, 10.444, 2.502], [2.29, 0.069, 2.935], [5.246, 10.287, 4.874], [10.602, 9.985, 3.134], [7.902, 9.261, 4.798], [4.107, 0.768, 7.594], [0.6, 5.451, 1.187], [7.26, 7.406, 10.465], [6.711, 10.326, 10.107], [1.883, 8.157, 1.346], [10.196, 1.671, 4.176], [9.407, 6.964, 4.233], [2.232, 7.696, 4.302], [8.463, 8.933, 8.108], [1.522, 2.838, 2.542], [0.232, 7.475, 6.859]]}}, "structure_relaxed_by_dft": {"cubic_cell_side_angstrom": 10.876, "positions_angstrom": {"Ga": [[5.075, 5.489, 5.809], [3.001, 3.334, 3.743], [9.941, 0.676, 5.647], [8.354, 3.07, 1.858], [8.281, 5.477, 4.5], [4.276, 10.108, 6.392], [3.443, 7.117, 8.095], [8.791, 8.214, 9.796], [7.241, 3.261, 9.816], [5.809, 3.352, 4.062], [1.896, 4.235, 1.452], [1.81, 4.533, 8.432], [10.485, 5.932, 2.756]], "In": [[0.043, 3.413, 5.07], [6.978, 0.54, 4.37], [1.467, 9.538, 4.177], [8.878, 8.845, 2.76], [8.042, 6.154, 1.074], [9.292, 8.273, 5.981], [2.934, 10.009, 1.239], [4.9, 2.511, 0.822], [9.664, 5.66, 7.797], [4.681, 10.402, 9.288], [7.936, 0.301, 0.634], [6.559, 7.64, 7.62], [0.65, 7.162, 10.852], [2.092, 1.454, 6.803], [7.553, 10.852, 8.165], [5.968, 8.461, 4.039], [10.203, 2.419, 8.69], [0.365, 1.053, 2.429], [5.752, 8.299, 0.7], [4.384, 5.4, 10.261], [1.516, 6.272, 5.622], [2.244, 1.938, 10.044], [7.636, 3.07, 6.632], [10.796, 10.536, 10.173], [4.918, 2.775, 7.544], [1.205, 9.323, 7.53], [3.275, 7.009, 2.46]], "O": [[5.82, 9.657, 7.565], [8.215, 0.862, 6.255], [9.809, 6.63, 9.643], [10.661, 9.923, 6.006], [2.915, 3.056, 8.145], [2.989, 5.007, 2.753], [7.116, 7.621, 2.34], [4.529, 8.731, 2.486], [9.056, 4.248, 5.689], [8.927, 4.771, 2.762], [2.408, 6.065, 9.383], [9.182, 0.778, 9.371], [0.561, 4.759, 7.092], [1.27, 0.557, 0.508], [10.787, 1.972, 6.753], [8.025, 4.262, 0.363], [5.435, 7.329, 5.773], [4.545, 2.615, 2.834], [6.772, 1.968, 8.382], [8.648, 3.82, 8.494], [4.013, 9.018, 10.621], [5.085, 6.799, 8.813], [2.001, 2.666, 5.167], [9.501, 1.699, 1.301], [0.598, 5.176, 4.14], [3.933, 0.91, 10.756], [6.493, 5.134, 4.362], [0.776, 3.461, 9.66], [7.312, 2.478, 3.29], [3.134, 3.686, 0.185], [6.013, 4.503, 7.125], [3.225, 5.854, 6.761], [4.245, 4.059, 4.996], [2.392, 10.403, 5.909], [9.231, 9.481, 0.238], [6.027, 2.167, 5.565], [1.266, 0.554, 8.602], [4.843, 6.385, 1.061], [9.815, 7.261, 1.567], [6.903, 2.085, 0.467], [3.267, 8.885, 7.738], [8.15, 6.596, 6.717], [0.649, 8.769, 9.46], [5.417, 3.689, 9.821], [7.368, 10.424, 2.491], [2.29, 0.068, 2.942], [5.227, 10.272, 4.837], [10.571, 9.954, 3.147], [7.873, 9.249, 4.778], [4.087, 0.775, 7.572], [0.583, 5.414, 1.166], [7.255, 7.351, 10.378], [6.628, 10.21, 10.139], [1.867, 8.121, 1.366], [10.152, 1.689, 4.151], [9.398, 6.972, 4.204], [2.308, 7.668, 4.302], [8.456, 8.904, 8.077], [1.521, 2.823, 2.53], [0.255, 7.463, 6.816]]}}, "run_times": ["melt and quench on the learned potential PET-MAD-S 1.6, 6 runs (100 atoms): 5,705 to 9,880 s each on 4 vCPUs (AMD EPYC, Intel Xeon).", "r²SCAN+rVV10 relaxation in VASP, 6 runs (100 atoms): 1,916 to 5,746 s each on 16 vCPUs (AMD EPYC, Intel Xeon).", "r²SCAN response to a field in VASP, 4 runs (100 atoms): 1,601 to 3,442 s each on 16 vCPUs (AMD EPYC, Intel Xeon).", "r²SCAN+rVV10 force constants in VASP, 4 runs (100 atoms): 1,294 to 2,213 s each on 16 vCPUs (AMD EPYC, Intel Xeon).", "r²SCAN+rVV10 elastic constants in VASP, 6 runs (100 atoms): 2,429 to 3,262 s each on 16 vCPUs (AMD EPYC, Intel Xeon).", "HSE06 levels in VASP, 4 runs (100 atoms): 284 to 384 s each on 16 vCPUs (AMD EPYC, Intel Xeon).", "r²SCAN optical spectrum in VASP, 4 runs (100 atoms): 1,127 to 3,348 s each on 16 vCPUs (AMD EPYC, Intel Xeon)."]}